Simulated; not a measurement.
{"formula": "Y3RuO7", "space_group": "Amm2", "property": "lattice thermal conductivity", "of": {"temperature_K": 600}, "method": {"name": "the phonons' Boltzmann equation with three-phonon, four-phonon and isotope scattering but none by spins, and wave-like tunnelling between branches, on forces from r²SCAN", "program": "The DFT code, phono3py 4.13 and FourPhonon 1.3, with our own scripts for the force constants", "known_error": "In our tests near 300 K, some in PBEsol, crystals that were too anharmonic for this method or had imaginary modes came out at 0.3 to 4 times the measured value."}, "notes": ["The crystal is taken as perfectly ordered, and any mixing of its elements on one kind of site, as in a solid solution, would usually lower the conductivity, and greatly if their masses differ widely.", "An element's sites are numbered in the order in which the structure lists them.", "Wavevectors q are in the reciprocal axes of the conventional cell. After ≡ comes the shortest equivalent one.", "The remaining notes are on the crystal's structure and ground state.", "r²SCAN can choose the wrong magnetic order, or give one to a crystal that really has none."], "caution": "Some of these results are doubtful; see the notes after them.", "structure": {"cell": {"a": 7.319, "b": 10.437, "c": 7.344}, "sites": [["Y", "4c", 0.2477, 0, 0], ["Y", "4d", 0, 0.2228, 0.3244], ["Y", "4e", 0.5, 0.2297, 0.7377], ["Ru", "4c", 0.2514, 0, 0.5339], ["O", "2a", 0, 0, 0.4536], ["O", "2b", 0.5, 0, 0.6233], ["O", "4d", 0, 0.1344, 0.0525], ["O", "4e", 0.5, 0.1326, 0.0079], ["O", "8f", 0.2139, 0.1274, 0.7287], ["O", "8f", 0.289, 0.1305, 0.3552]], "relaxed_in": "r²SCAN", "starting_structure": "a guess, made by putting other elements into another crystal's structure, and relaxing or resizing it with learned potentials"}, "values": {"conductivity_W_per_m_K": null}, "ground_state": {"method": "r²SCAN", "program": "dft", "energy_above_hull_meV_per_atom": 0, "magnetic_order": "antiferromagnetic"}, "notes_on_the_results": {"notes": ["The conductivity isn't settled, since at 600 K the calculated widths of its phonons are on average 11.2% of their frequencies, and we trust this perturbation theory only up to 8%. The fitted force constants give no imaginary phonon.", "The solution itself came to 1.74 W/(m K), as a mean over directions. That and the figures below may be far off, and count as no values. In our tests, crystals that were too anharmonic mostly came out at 0.4 to 0.9 times their measured conductivities, but CuI at 4 times. The force constants were fitted to the forces in 36 randomly displaced supercells, with Born charges found by perturbation theory with PBEsol+U, on the crystal as relaxed in that, with a U of 3.5 eV on Ru.", "By direction, the solution came to 2.14 W/(m K) along a, 1.61 along b and 1.46 along c.", "The forces are those of the antiferromagnetic state that was calculated, at 0 K. Its spins then have less symmetry than the crystal, so the fit averages the force constants over their domains, and misses the harmonic forces by 0.3%. Heat that the spins carry is left out, and so is their scattering of phonons. That scattering would lower the lattice's part, above all where the spins are disordered. In our test at 300 K, MnF₂, MnO and MnTe, and NiO and Fe₂O₃ with a U, came out at 0.7 to 1.4 times their measured conductivities, but Cr₂O₃ at 3.4 times.", "The heat capacity is 3.04 MJ/(m³ K). In displacements as large as classical thermal motion's, the cubic forces are 21% of the harmonic ones. The strongest bonds set that figure, which says little of a loosely held atom. Over all the modes, most of which carry little heat, the phonons' widths are on average 11.2% of their frequencies. Four-phonon collisions make 24% of the scattering of those that carry the heat.", "Half of the heat is carried by phonons below 54 cm⁻¹, and nine tenths below 368, in a spectrum that reaches 813. Half is carried by free paths of over 6.8 nm, in modes that hold 0.26% of the heat capacity. Half is carried by phonons that are faster than 3.3 km/s, and half by those that live longer than 2.1 ps. These medians follow whichever modes still carry the heat, so more scattering can raise them.", "By frequency, in steps of 100 cm⁻¹ from zero, the shares of the heat are 65, 15, 7, 3, 2, 2 and 3%, with 3% above 700. By branch, counted from the lowest at each wavevector, the first 6 carry 26, 23, 14, 1, 3 and 1%, and the other 60 together 32%.", "These are the 8 modes with the largest shares of the heat on this mesh of 250 wavevectors, each with its number of equivalent wavevectors, its frequency, speed and lifetime, and their joint share: branch 1 at q = (1/5, 0, 0), ×2, 33 cm⁻¹, 3.5 km/s, 19 ps, 6.8%; branch 1 at q = (0, 0, 1/5), ×2, 33 cm⁻¹, 3.5 km/s, 16 ps, 6.0%; branch 2 at q = (0, 1/5, 0), ×2, 27 cm⁻¹, 4.2 km/s, 17 ps, 5.5%; branch 3 at q = (0, 1/5, 0), ×2, 45 cm⁻¹, 6.9 km/s, 6.2 ps, 5.3%; branch 2 at q = (1/5, 0, 0), ×2, 39 cm⁻¹, 4.2 km/s, 9.4 ps, 5.1%; branch 3 at q = (1/5, 0, 0), ×2, 65 cm⁻¹, 6.5 km/s, 3.4 ps, 4.3%; branch 1 at q = (1/5, 1/5, 0), ×4, 40 cm⁻¹, 3.3 km/s, 7.3 ps, 3.7%; branch 2 at q = (1/5, 1/5, 0), ×4, 43 cm⁻¹, 3.5 km/s, 6.2 ps, 3.6%. The modes nearest Γ also stand for the longer waves that the mesh misses, so their shares, and those of the lowest frequencies, depend on the mesh. The four-phonon rates are sampled at random, so the lifetime and share of a mode that is scattered mostly that way can be far off.", "It would be 23% higher without four-phonon scattering, the same with one isotope of each element, and the same by relaxation times. Tunnelling between modes gives 52% of it, or 0.91 W/(m K), which is left out of the shares of the heat above. Our own correction for the longest sound waves, which phono3py's mesh samples poorly, gives 9% of the conductivity. In grains of 100 nm, whose walls scatter every phonon, it is 1.59 W/(m K), or 91% as much. Of the heat in those grains, tunnelling aside, half is carried below 65 cm⁻¹ and nine tenths below 461, and the lowest three branches carry 55%. With the bulk crystal's tunnelling, the conductivity within such a grain is 1.94 W/(m K) along a, 1.46 along b and 1.37 along c. Tunnelling isn't calculated again for the mean values without four-phonon scattering, with one isotope of each element and in grains, but is held at 0.91 W/(m K).", "By the fitted force constants, the lowest optical mode at Γ is 87 cm⁻¹, moving the atoms mostly along c, with 93% of its kinetic energy on Y (93% on Y1); and the lowest mode of the waves that double the cell, at the zone-boundary point q = (0, 0, 1) ≡ (0, 1, 0), is 29 cm⁻¹, with 69% of its kinetic energy on O (48% on O6 and 11% on O5) and 30% on Y (15% on Y2). Under 40 cm⁻¹ the fit can be off by tens of cm⁻¹, and can hide a weak instability.", "At 600 K its phonons are strongly damped. Heat then also shifts their frequencies, which is left out, and can change the value by a third or more.", "A separate calculation of its harmonic spectrum, by frozen waves, found no imaginary mode at its own wavevectors.", "The remaining notes are on the crystal's structure and ground state.", "The crystal's relaxation began in space group Cmcm with 22 atoms in the primitive cell, and didn't keep that symmetry.", "The pattern of the opposed spins is in doubt, since the order that was lowest in rougher runs seems to lack a change of structure by which the ground state gained.", "Without a U, the gap in r²SCAN of a compound with moments on an open d shell can be several times too narrow.", "The ground state leaves out spin–orbit coupling, which is strong on Ru, and can change or remove the moments, and with them the order and any gap."]}, "run_times": {"this_property": ["Drawing of randomly displaced supercells: 5 s on 4 vCPUs (AMD EPYC).", "r²SCAN single point, 40 runs (spin-polarised): from 54 s (132 atoms, 4 k-points) to 8.8 min (220 atoms, 9 k-points) on 16 vCPUs (AMD EPYC), summing to 95 min.", "PBEsol+U single point, 3 runs (spin-polarised): from 29 s (22 atoms, 144 k-points) to 90 s (44 atoms, 81 k-points) on 16 vCPUs (AMD EPYC), summing to 2.5 min.", "PBEsol+U relaxation (44 atoms, 24 k-points, spin-polarised, 6 steps): 86 s on 16 vCPUs (AMD EPYC).", "PBEsol+U single point with band energies, 2 runs (22 atoms, 144 k-points, spin-polarised): 35 s (bands at 57 k-points) and 39 s (bands at 76 k-points) on 16 vCPUs (AMD EPYC).", "PBEsol+U DFPT permittivity and Born charges with their ground state (22 atoms, 72 k-points, 288-point k-mesh for the field's response in a reduced basis, spin-polarised): 5.8 min on 16 vCPUs (AMD EPYC).", "phono3py and FourPhonon, phonon Boltzmann transport with three-phonon scattering and randomly sampled four-phonon processes, after a fit of force constants to given forces (22 atoms, 250 three-phonon q-points): 5.8 min on 16 vCPUs (AMD EPYC).", "Together these used 30 vCPU-hours."]}}